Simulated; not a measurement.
{"formula": "SrAgIn6", "space_group": "P4/mmm", "property": "plasma frequency and Fermi velocity", "method": {"name": "r²SCAN", "program": "The DFT code and BoltzTraP2 26.3.1", "known_error": "In our tests on 28 metals, its plasma frequencies missed the measured ones by 13% in the median and were mostly too high, most of all in the magnets Fe and FeSn, at 1.7 and 2.6 times the measured."}, "notes": ["BoltzTraP2 interpolated the bands from 1568 irreducible k-points. The sums over the Fermi surface are at 300 K, without spin–orbit coupling. The plasma frequency is Drude's, unscreened. All electrons are taken to have one mean free path λ, which isn't calculated. Correlations that make electrons heavier are left out."], "values": {"plasma_frequency_eV": 4.76, "rms_fermi_velocity_1e5_m_per_s": 9.29, "resistivity_times_mean_free_path_1e-16_ohm_m2": 21.2, "lowest_plasma_frequency_eV": 3.69, "highest_plasma_frequency_eV": 5.21, "resistivity_times_mean_free_path_along_best_axis_1e-16_ohm_m2": 18.3, "resistivity_times_mean_free_path_along_worst_axis_1e-16_ohm_m2": 31.6}, "structure": {"cell": {"a": 4.931, "c": 8.945}, "sites": [["Sr", "1a", 0, 0, 0], ["Ag", "1b", 0, 0, 0.5], ["In", "2h", 0.5, 0.5, 0.1541], ["In", "4i", 0, 0.5, 0.3312]], "relaxed_in": "r²SCAN", "starting_structure": "a calculated one from the Alexandria database"}, "ground_state": {"method": "r²SCAN", "program": "dft", "energy_above_hull_meV_per_atom": 2, "magnetic_order": "none"}, "notes_on_the_results": {"notes": ["The plasma frequency is 5.21 eV in the ab plane and 3.69 along c, with a root mean square of 4.76. On their own k-mesh, these sums have 0.27 states per eV and atom at the Fermi level.", "The resistivity times λ is 18.3 × 10⁻¹⁶ Ω m² in the ab plane and 31.6 along c, with a harmonic mean of 21.2."]}, "run_times": {"this_property": ["r²SCAN single point with band energies, 2 runs (8 atoms, 192 k-points): 21 s (bands at 105 k-points) and 24 s (bands at 50 k-points) on 4 vCPUs.", "r²SCAN single point with band energies, 7 runs (8 atoms, 192 k-points): from 9 s (bands at 252 k-points) to 25 s (bands at 1,568 k-points) on 16 vCPUs (AMD EPYC), summing to 1.7 min.", "BoltzTraP2, band interpolation and Boltzmann transport, 5 runs (8 atoms, 4 bands): from 8 s (50 irreducible k-points) to 27 s (1,568 irreducible k-points) on 4 vCPUs (AMD EPYC), summing to 63 s.", "Together these used 34 vCPU-minutes."]}}